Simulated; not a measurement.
{"formula": "Sc6Ga5Al", "space_group": "Immm", "property": "orbital make-up of the electronic states", "method": {"name": "r²SCAN, with Löwdin's projections of the states", "program": "our DFT code", "known_error": "In our tests on 61 crystals, our DFT code and VASP agreed within 0.05 eV on a centre and 1 point on a share nine times in ten, but another choice of orbitals often changes a share by 10 to 60% of itself, and typically moves a centre by 0.1 eV, or by 0.3 for an early metal's d and 0.7 for a metal's p."}, "notes": ["Our DFT code projects the states on free atoms' orbitals, made orthogonal by Löwdin's method, and our own script averages over energy, so counts and shares are approximate.", "A shell's centre is the mean energy of the middle 80% of its filled states, over all its element's atoms, and its marks are the means around their 10% and 90% points. Its count includes its share of the bonds, so a formally empty shell has one too.", "Energies are from the Fermi level, and states are counted down to −17 eV. A shell may have gaps between its marks, so its centre is a mean and needn't be a level. Weight in a distant band can pull a mark far out, and the centre too.", "Densities of states are of both spins, and are converged to about 5%, except beside narrow peaks and in dips. Those at the Fermi level are averaged over about 0.1 eV, so beside a steep edge they take in its tail.", "The rest of the states lies in shells that aren't named, such as most elements' outer s, or in no orbital, as between the atoms. Most metals' empty p shells aren't projected on, so their neighbours' counts and shares take in part of that weight.", "The d shell of Sc is wide enough to take in part of the neighbours' states, so its weight in the filled states and at the Fermi level can be too high."], "values": {"filled_shells": {"Sc 3d": {"electrons_per_atom": 1.9, "centre_eV": -2.01, "lower_mark_eV": -5.8, "upper_mark_eV": -0.3}, "Ga 4s": {"electrons_per_atom": 1.2, "centre_eV": -6.85, "lower_mark_eV": -8.6, "upper_mark_eV": -3.7}, "Ga 4p": {"electrons_per_atom": 2.4, "centre_eV": -2.79, "lower_mark_eV": -6.3, "upper_mark_eV": -1.0}, "Al 3p": {"electrons_per_atom": 2.3, "centre_eV": -2.86, "lower_mark_eV": -6.7, "upper_mark_eV": -1.0}}, "states_at_the_fermi_level_per_eV_per_atom": 0.4, "mean_states_per_eV_per_atom_in_ranges_from_the_fermi_level": {"−1.5 to 0 eV": 0.45, "−0.3 to 0 eV": 0.39, "0 to 0.3 eV": 0.45, "0 to 1.5 eV": 1.1}, "shares_at_the_fermi_level_percent": {"Sc 3d": 72, "Ga 4p": 13, "Ga 4s": 4, "Al 3p": 3, "the rest": 9}, "states_at_the_fermi_level_per_eV_per_atom_of_its_element": {"Sc 3d": 0.57, "Ga 4s": 0.036, "Ga 4p": 0.12, "Al 3p": 0.12}}, "structure": {"cell": {"a": 4.725, "b": 6.703, "c": 14.186}, "sites": [["Sc", "4g", 0, 0.2444, 0], ["Sc", "8l", 0, 0.2526, 0.3312], ["Ga", "2b", 0, 0.5, 0.5], ["Ga", "4i", 0, 0, 0.1672], ["Ga", "4j", 0.5, 0, 0.3382], ["Al", "2c", 0.5, 0.5, 0]], "relaxed_in": "r²SCAN", "starting_structure": "a calculated one from the Alexandria database"}, "ground_state": {"method": "r²SCAN", "program": "our DFT code", "energy_above_hull_meV_per_atom": 58, "magnetic_order": "none"}, "notes_on_the_results": {"notes": ["Within 1.5 eV of the Fermi level the density of states, per eV and atom and averaged over about 0.1 eV, is highest (1.62) at +0.75 eV. Within 1.5 eV of the Fermi level it is lowest (0.38) at −0.15 eV."]}, "run_times": {"this_property": ["Our DFT code, r²SCAN single point with density of states (12 atoms, 8×8×8 k-mesh, 15×15×15 k-mesh for the density of states): 52 s on 16 vCPUs (AMD EPYC)."]}}